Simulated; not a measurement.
{"formula": "Si2ON2", "space_group": "Cmc2_1", "property": "a dopant's or impurity's charge states, levels and formation energy", "of": {"defect": "Ta on Si's site"}, "series": ["Guests on Si's site in Si2ON2 (Cmc2_1)", "Ta on Si's site in different crystals"], "results": {"r²SCAN": {"method": {"name": "r²SCAN supercell at one k-point, searched from several starting structures in PBEsol, corrected for its size, and set against HSE06's band edges, with the energies of the states that are stable or nearly so from a larger supercell of 160 atoms", "program": "VASP 6.6.1 for the supercells and the alignment of the band edges, and our DFT code for the host's permittivities, gap in HSE06 and competing phases, with our own scripts for the search, the relaxations and the size correction", "known_error": "As it's run here, against 33 measured levels of 4d and 5d metals on a site (21 in Si or Ge), this method was 0.18 eV off on average, or 14% of the gap (35% at worst), and mostly too high, where guessing mid-gap is 26% off. Any that it didn't find in the gap (5) count as at its edge. That passed our mark. As it's run here, 16 levels of single donors were 0.12 eV from measured ones on average, or 39% of their mean depth. It gave no value for 4 more, which may be the harder ones. The tests of the method as it's run here weren't blind: the calculation, and our rules for which values count, were refined after results on those cases had been seen, though nothing was fitted to them. With earlier builds and no larger supercell, a blind test missed our pass mark on 20 donors, whose depths were 0.15 eV from measured ones on average (75% of the mean depth). Formation energies were checked only for 8 interstitial 3d metals in Si, and were 0.43 eV (16%) from measured ones on average, and mostly too low.", "formation_energies": "They are VASP's, all lowered by 0.14 eV, which is our DFT code's difference from it on single points at a charge of +1, each with its own elements. That is because VASP's PAW files here are lighter."}, "values": {"host_band_gap_in_HSE06_eV": 6.62, "stable_charges": null, "transition_levels": [{"charges": "+1/0", "above_valence_band_eV": 3.86, "below_conduction_band_eV": 2.76}, {"charges": "0/-2", "above_valence_band_eV": 5.09, "below_conduction_band_eV": 1.52}, {"charges": "-2/-3", "above_valence_band_eV": null, "below_conduction_band_eV": null}, {"charges": "-3/-4", "above_valence_band_eV": null, "below_conduction_band_eV": null}], "formation_energy_with_fermi_level_at_valence_band_top_eV": {"+1": -0.85, "0": 3.0, "-1": 8.35, "-2": 13.19, "-3": null, "-4": 25.99, "-5": 33.32}, "formation_energy_with_fermi_level_in_mid_gap_eV": 2.45, "growth_for_these_energies": {"favours_the_defect": "most", "chemical_potentials_from_elements_at_0_K_eV": {"Ta": -1.46, "Si": -1.41}, "in_equilibrium_with": ["solid TaN from the Materials Project", "solid TaON from the Materials Project"]}, "unpaired_electrons": {"+1": 0, "0": 1, "-2": 1, "-3": 0, "-4": 1}, "capture_of_a_carrier": {"charge_before": 0, "captures": "hole", "zero_phonon_line_eV": 3.86, "relaxation_energy_eV": 1.02, "mean_phonon_energy_meV": 96, "huang_rhys_factor": 10.6, "classical_barrier_to_nonradiative_capture_eV": 1.96, "emission_peak_if_radiative_eV": 2.83, "emission_width_at_300_K_eV": 0.76}}, "bader_charges": {"method": "Bader's partition of r²SCAN's density in our DFT code, on VASP's structures and spins, in units of e. They are usually much smaller than formal charges.", "by_the_cell's_charge": {"+1": {"guest": 2.71, "atom_that_it_replaces": 3.26, "nearest_neighbours": [{"element": "O", "count": 1, "mean_charge": -1.42, "in_the_perfect_crystal": -1.7}, {"element": "N", "count": 3, "mean_charge": -2.08, "in_the_perfect_crystal": -2.41}]}, "0": {"guest": 2.33, "atom_that_it_replaces": 3.26, "nearest_neighbours": [{"element": "O", "count": 1, "mean_charge": -1.47, "in_the_perfect_crystal": -1.7}, {"element": "N", "count": 3, "mean_charge": -2.17, "in_the_perfect_crystal": -2.41}]}, "−2": {"guest": 2.05, "atom_that_it_replaces": 3.26, "nearest_neighbours": [{"element": "O", "count": 1, "mean_charge": -1.2, "in_the_perfect_crystal": -1.7}, {"element": "N", "count": 2, "mean_charge": -2.25, "in_the_perfect_crystal": -2.41}]}, "−4": {"guest": 1.91, "atom_that_it_replaces": 3.26, "nearest_neighbours": [{"element": "O", "count": 1, "mean_charge": -1.41, "in_the_perfect_crystal": -1.7}, {"element": "N", "count": 3, "mean_charge": -2.29, "in_the_perfect_crystal": -2.41}]}}}, "second_code": {"method": "Our DFT code repeated the stable states in r²SCAN as single points on VASP's structures and spins, with its own PAW files and its own energies of the elements. It then searched each for a lower electronic state, with the spin free and the atoms held. The structures, the band edges, any change in a larger supercell and any hydrogen-like estimate are taken from the first calculation, so those aren't checked.", "levels_above_valence_band": {"(+1/0)": {"VASP_eV": 3.86, "dft_eV": 3.88, "difference_as_percent_of_the_gap": 0.4}, "(0/−2)": {"VASP_eV": 5.09, "dft_eV": 5.11, "difference_as_percent_of_the_gap": 0.2}}, "formation_energy_from_the_elements_in_mid_gap": {"VASP_eV": 2.54, "dft_eV": 2.41, "difference_as_percent": -5.3}, "search_by_charge": {"+1": "It found no state more than 0.05 eV lower.", "0": "It found no state more than 0.05 eV lower.", "−2": "It found no state more than 0.05 eV lower.", "−4": "It found no state more than 0.05 eV lower."}}, "g0w0": {"method": "Our DFT code ran G₀W₀ from r²SCAN, without spin–orbit coupling, on the host's own cell, with a k-mesh of 3×3×3, and on the defect's closed shells, with the supercell's 80 sites and one k-point. A closed shell's quasiparticle gives the level with the atoms held, and our own code corrects that for the cell's size, taking its charge as a point. VASP's energy of the relaxation that follows is added where an electron leaves, and subtracted where one arrives. A level that takes several electrons at once is the mean of its steps. These levels weren't converged in the cell's size or checked against measurements, and a d or f level can depend strongly on the functional from which G₀W₀ starts.", "host's_gap_eV": 7.62, "levels": {"(+1/0)": {"r²SCAN's_level_as_percent_of_HSE06's_gap": 58, "G₀W₀'s_level_above_its_valence_band_eV": 4.28, "as_percent_of_its_gap": 56, "steps": [{"from_charge": 1, "to_charge": 0, "G₀W₀'s_level_with_the_atoms_held_eV": 5.16, "r²SCAN's_relaxation_energy_eV": 0.86, "change_in_a_larger_supercell_eV": -0.02}]}}}}, "HSE06": {"method": {"name": "HSE06 supercell at one k-point, with the atoms relaxed from where r²SCAN left them after a search in PBEsol, and also from where the other hybrid did, and corrected for its size, with r²SCAN's changes of energy in a larger supercell of 160 atoms", "program": "Our DFT code, after the semilocal runs in VASP 6.6.1, with our own scripts for the search, the relaxations and the size correction", "known_error": "As it's run here, against 33 measured levels of 4d and 5d metals on a site (21 in Si or Ge), this method was 0.12 eV off on average, or 10% of the gap (32% at worst), and mostly too high, where guessing mid-gap is 26% off. Any that it didn't find in the gap (6) count as at its edge. That passed our mark. As it's run here, 19 levels of single donors were 0.10 eV from measured ones on average, or 32% of their mean depth. It gave no value for 1 more, which may be the harder ones. The tests of the method as it's run here weren't blind: the calculation, and our rules for which values count, were refined after results on those cases had been seen, though nothing was fitted to them. With an earlier build of VASP, no larger supercell and the atoms held, a blind test missed our pass mark on 20 donors, whose depths were 0.13 eV from measured ones on average (59% of the mean depth)."}, "values": {"host_band_gap_eV": 6.6, "stable_charges": null, "transition_levels": [{"charges": "+1/0", "above_valence_band_eV": 3.75, "below_conduction_band_eV": 2.85}, {"charges": "0/-2", "above_valence_band_eV": 5.11, "below_conduction_band_eV": 1.49}, {"charges": "-2/-4", "above_valence_band_eV": null, "below_conduction_band_eV": null}], "capture_of_a_carrier": {"charge_before": 0, "captures": "hole", "zero_phonon_line_eV": 3.75, "relaxation_energy_eV": 0.96, "mean_phonon_energy_meV": 99, "huang_rhys_factor": 9.7, "classical_barrier_to_nonradiative_capture_eV": 2.01, "emission_peak_if_radiative_eV": 2.78, "emission_width_at_300_K_eV": 0.74}}}, "DD-RSH-CAM": {"method": {"name": "DD-RSH-CAM supercell at one k-point, with the atoms relaxed from where r²SCAN left them after a search in PBEsol, and also from where the other hybrid did, and corrected for its size, with r²SCAN's changes of energy in a larger supercell of 160 atoms", "program": "Our DFT code, after the semilocal runs in VASP 6.6.1, with our own scripts for the search, the relaxations and the size correction", "known_error": "As it's run here, against 31 measured levels of 4d and 5d metals on a site (21 in Si or Ge), this method was 0.17 eV off on average, or 13% of the gap (32% at worst), and mostly too high, where guessing mid-gap is 25% off. Any that it didn't find in the gap (6) count as at its edge. That passed our mark. It gave no value for 2 more. As it's run here, 20 levels of single donors were 0.15 eV from measured ones on average, or 50% of their mean depth, and mostly too deep. The tests of the method as it's run here weren't blind: the calculation, and our rules for which values count, were refined after results on those cases had been seen, though nothing was fitted to them. With an earlier build of VASP, no larger supercell and the atoms held, a blind test missed our pass mark on 17 donors, whose depths were 0.19 eV from measured ones on average (79% of the mean depth)."}, "values": {"host_band_gap_eV": 8.13, "stable_charges": null, "transition_levels": [{"charges": "+1/0", "above_valence_band_eV": 4.65, "below_conduction_band_eV": 3.48}, {"charges": "0/-1", "above_valence_band_eV": 6.24, "below_conduction_band_eV": 1.88}, {"charges": "-1/-2", "above_valence_band_eV": 6.44, "below_conduction_band_eV": 1.69}, {"charges": "-2/-4", "above_valence_band_eV": null, "below_conduction_band_eV": null}], "capture_of_a_carrier": {"charge_before": 0, "captures": "hole", "zero_phonon_line_eV": 4.65, "relaxation_energy_eV": 1.01, "mean_phonon_energy_meV": 105, "huang_rhys_factor": 9.6, "classical_barrier_to_nonradiative_capture_eV": 3.3, "emission_peak_if_radiative_eV": 3.65, "emission_width_at_300_K_eV": 0.78}}}}, "agreement": "This defect has no settled list of stable charges in r²SCAN, HSE06 or DD-RSH-CAM, so the functionals aren't compared on those, or on whether it has donor or acceptor levels. Of the levels that can be compared, (+1/0) differs most: r²SCAN, HSE06 and DD-RSH-CAM put it 58%, 57% and 57% of the way up their gaps, and differ by 1% of the gap. Levels that aren't settled in r²SCAN, HSE06 and DD-RSH-CAM are left out of this comparison, and may differ more. These results aren't independent: the hybrids start from r²SCAN's structures and spins, or from each other's, and try no other charge, and r²SCAN takes HSE06's band edges.", "formation_energy_from_the_elements_in_mid_gap": {"about": "The guest comes from its element at 0 K, and any atom that it replaces returns to its own, so no compound limits their chemical potentials. The Fermi level is in the middle of HSE06's gap, and each method has its own lowest charge there. The elements have r²SCAN's structures and magnetic orders in each method, but for weak moments and moves worth under 0.05 eV, and any change that r²SCAN found in a larger supercell is added in each. Unless it's noted otherwise, the r²SCAN and rev-vdW-DF2 values are VASP's, shifted by our DFT code's difference from it on single points in r²SCAN. The HSE06 value comes from the same code and supercells as its levels, with no dispersion forces. The rev-vdW-DF2 value comes from single points in VASP on r²SCAN's structures and spins, at each charge within 0.5 eV of the lowest in r²SCAN. HSE06's and rev-vdW-DF2's formation energies haven't been checked against measurements.", "r²SCAN": {"program": "VASP, shifted towards our DFT code", "charge": 1, "energy_eV": 2.41}, "HSE06": {"no_value": "It isn't settled in this method."}, "rev-vdW-DF2": {"program": "VASP, shifted towards our DFT code", "charge": 1, "energy_eV": 2.52}, "agreement": {"on_the_sign": "they agree", "spread_eV": 0.11, "spread_as_percent_of_the_mean_size": 4}}, "explaining_quantities": {"about": "These are for the first supercell, and the charges that came out stable, except those whose energy is only an estimate. Each functional relaxes from the last one's structure, and stops once it's predicted to gain under 8 meV more (16 in r²SCAN, after its first step), so distances may be a few hundredths of an Å off its own minimum, or still the last one's. One k-point can split bonds that should be equal, by as much as 6% for a soft centre in a narrow gap, and so a splitting of that size doesn't show a real distortion. A guest's move off its site may be false too. Orbitals are Kohn–Sham ones at the supercell's one k-point, which misses the band edges, and count from that functional's own valence-band top with no correction for the cell's charge, so they aren't transition levels. The nearest atoms needn't all be bonded.", "host_band_edges_on_r²SCAN's_structure_with_the_mean_potentials_aligned": {"r²SCAN": {"valence_band_top_eV": 0.0, "conduction_band_bottom_eV": 5.63}, "HSE06": {"valence_band_top_eV": -0.72, "conduction_band_bottom_eV": 5.9}}, "host_static_permittivity_in_r²SCAN_principal_values": [5.4, 6.1, 6.5], "r²SCAN": {"moments_and_shares": "within VASP's atomic spheres", "nearest_atoms_of_the_replaced_atom_Å": {"O": [1.62], "N": [1.72, 1.72, 1.73]}, "by_charge": {"+1": {"is_settled": false, "nearest_atoms_Å": {"O": [1.86], "N": [1.9, 1.92, 1.92]}, "guest_off_its_site_Å": 0.12, "largest_move_of_a_host_atom_Å": 0.36, "the_cell's_moment_μB": 0, "highest_filled_orbital": {"eV": -0.21, "percent_on_the_guest": 0}, "lowest_empty_orbital": {"eV": 3.55, "percent_on_the_guest": 77}}, "0": {"is_settled": false, "nearest_atoms_Å": {"O": [1.89], "N": [1.98, 1.99, 2.0]}, "guest_off_its_site_Å": 0.24, "largest_move_of_a_host_atom_Å": 0.62, "the_cell's_moment_μB": 1, "moment_on_the_guest_μB": 0.68, "highest_filled_orbital": {"eV": 3.24, "percent_on_the_guest": 78}, "lowest_empty_orbital": {"eV": 4.44, "percent_on_the_guest": 79}}, "-2": {"is_settled": false, "nearest_atoms_Å": {"O": [1.82], "N": [2.03, 2.04, 2.29]}, "guest_off_its_site_Å": 0.7, "largest_move_of_a_host_atom_Å": 1.56, "the_cell's_moment_μB": 1, "moment_on_the_guest_μB": 0.48, "highest_filled_orbital": {"eV": 3.76, "percent_on_the_guest": 74}, "lowest_empty_orbital": {"eV": 5.17, "percent_on_the_guest": 70}}, "-4": {"is_settled": false, "nearest_atoms_Å": {"O": [1.9], "N": [2.18, 2.18, 2.32]}, "guest_off_its_site_Å": 0.84, "largest_move_of_a_host_atom_Å": 2.11, "the_cell's_moment_μB": 1, "moment_on_the_guest_μB": 0.55, "highest_filled_orbital": {"eV": 3.15, "percent_on_the_guest": 75}, "lowest_empty_orbital": {"eV": 4.51, "percent_on_the_guest": 72}}}}, "HSE06": {"moments_and_shares": "Hirshfeld's and Voronoi's, in our DFT code", "nearest_atoms_of_the_replaced_atom_Å": {"O": [1.62], "N": [1.72, 1.72, 1.73]}, "by_charge": {"+1": {"is_settled": false, "nearest_atoms_Å": {"O": [1.84], "N": [1.89, 1.9, 1.91]}, "guest_off_its_site_Å": 0.12, "largest_move_of_a_host_atom_Å": 0.33, "the_cell's_moment_μB": 0, "highest_filled_orbital": {"eV": -0.23, "percent_on_the_guest": 0}, "lowest_empty_orbital": {"eV": 4.67, "percent_on_the_guest": 54}}, "0": {"is_settled": false, "nearest_atoms_Å": {"O": [1.87], "N": [1.96, 1.97, 1.98]}, "guest_off_its_site_Å": 0.23, "largest_move_of_a_host_atom_Å": 0.58, "the_cell's_moment_μB": 1, "moment_on_the_guest_μB": 0.71, "highest_filled_orbital": {"eV": 3.43, "percent_on_the_guest": 59}, "lowest_empty_orbital": {"eV": 5.57, "percent_on_the_guest": 53}}, "-2": {"is_settled": false, "nearest_atoms_Å": {"O": [1.79], "N": [2.03, 2.03, 2.28]}, "guest_off_its_site_Å": 0.69, "largest_move_of_a_host_atom_Å": 1.55, "the_cell's_moment_μB": 1, "moment_on_the_guest_μB": 0.63, "highest_filled_orbital": {"eV": 4.05, "percent_on_the_guest": 52}, "lowest_empty_orbital": {"eV": 6.13, "percent_on_the_guest": 41}}, "-4": {"is_settled": false, "nearest_atoms_Å": {"O": [1.96], "N": [2.13, 2.15, 2.27]}, "guest_off_its_site_Å": 0.77, "largest_move_of_a_host_atom_Å": 2.01, "the_cell's_moment_μB": 1, "moment_on_the_guest_μB": 0.66, "highest_filled_orbital": {"eV": 3.38, "percent_on_the_guest": 56}, "lowest_empty_orbital": {"eV": 5.41, "percent_on_the_guest": 48}}}}, "DD-RSH-CAM": {"moments_and_shares": "Hirshfeld's and Voronoi's, in our DFT code", "nearest_atoms_of_the_replaced_atom_Å": {"O": [1.61], "N": [1.72, 1.72, 1.73]}, "by_charge": {"+1": {"is_settled": false, "nearest_atoms_Å": {"O": [1.83], "N": [1.89, 1.9, 1.9]}, "guest_off_its_site_Å": 0.12, "largest_move_of_a_host_atom_Å": 0.33, "the_cell's_moment_μB": 0, "highest_filled_orbital": {"eV": -0.25, "percent_on_the_guest": 0}, "lowest_empty_orbital": {"eV": 6.42, "percent_on_the_guest": 53}}, "0": {"is_settled": false, "nearest_atoms_Å": {"O": [1.86], "N": [1.95, 1.97, 1.98]}, "guest_off_its_site_Å": 0.22, "largest_move_of_a_host_atom_Å": 0.56, "the_cell's_moment_μB": 1, "moment_on_the_guest_μB": 0.73, "highest_filled_orbital": {"eV": 3.46, "percent_on_the_guest": 60}, "lowest_empty_orbital": {"eV": 7.34, "percent_on_the_guest": 52}}, "-1": {"is_settled": false, "nearest_atoms_Å": {"O": [1.9], "N": [2.02, 2.06, 2.07]}, "guest_off_its_site_Å": 0.3, "largest_move_of_a_host_atom_Å": 0.72, "the_cell's_moment_μB": 2, "moment_on_the_guest_μB": 1.44, "highest_filled_orbital": {"eV": 4.49, "percent_on_the_guest": 60}, "lowest_empty_orbital": {"eV": 8.45, "percent_on_the_guest": 18}}, "-2": {"is_settled": false, "nearest_atoms_Å": {"O": [1.79], "N": [2.03, 2.03, 2.3]}, "guest_off_its_site_Å": 0.7, "largest_move_of_a_host_atom_Å": 1.57, "the_cell's_moment_μB": 1, "moment_on_the_guest_μB": 0.67, "highest_filled_orbital": {"eV": 4.25, "percent_on_the_guest": 55}, "lowest_empty_orbital": {"eV": 7.88, "percent_on_the_guest": 39}}, "-4": {"is_settled": false, "nearest_atoms_Å": {"O": [1.94], "N": [2.13, 2.14, 2.28]}, "guest_off_its_site_Å": 0.78, "largest_move_of_a_host_atom_Å": 2.09, "the_cell's_moment_μB": 1, "moment_on_the_guest_μB": 0.7, "highest_filled_orbital": {"eV": 3.48, "percent_on_the_guest": 58}, "lowest_empty_orbital": {"eV": 7.15, "percent_on_the_guest": 48}}}}}, "structure": {"host": {"relaxed_in": "r²SCAN", "relaxed_by": "our DFT code", "cell": {"a": 8.885, "b": 5.501, "c": 4.856}, "sites": [["Si", "8b", 0.1768, 0.1507, 0], ["O", "4a", 0, 0.2111, 0.0515], ["N", "8b", 0.2182, 0.1241, 0.6551]], "starting_structure": "a measured one from the Crystallography Open Database"}, "defect_in_r²SCAN": {"supercell_vectors_Å": [[8.885, -5.501, 0.0], [-8.885, -5.501, 0.0], [0.0, -5.501, -9.712]], "the_16_nearest_atoms_from_the_guest_by_charge_Å": {"+1, not settled": [["O", -1.76, 0.47, 0.35], ["N", 0.51, -0.27, -1.81], ["N", 1.2, 1.24, 0.85], ["N", 0.38, -1.7, 0.81], ["Si", 1.45, 1.02, -2.48], ["Si", 0.06, -1.81, -2.47], ["Si", 0.06, -1.77, 2.5], ["Si", 1.45, 2.73, 0.01], ["Si", 1.46, 1.01, 2.53], ["N", 0.97, 2.46, -1.63], ["Si", 1.35, -2.9, 0.0], ["N", 0.46, -0.24, 3.19], ["O", -1.5, -1.98, -2.1], ["Si", -3.29, -0.06, 0.05], ["N", 0.95, -3.03, -1.66], ["O", -1.51, -2.05, 2.74]], "0, not settled": [["O", -1.77, 0.65, 0.09], ["N", 1.38, 1.18, 0.78], ["N", 0.53, -0.35, -1.88], ["N", 0.49, -1.81, 0.71], ["Si", 0.16, -1.85, 2.37], ["Si", 1.58, 0.95, 2.45], ["Si", 1.48, 0.91, -2.52], ["Si", 1.57, 2.65, -0.07], ["Si", 0.13, -1.86, -2.53], ["N", 0.57, -0.31, 3.09], ["N", 1.09, 2.41, -1.72], ["Si", -3.2, -0.09, -0.08], ["Si", 1.44, -2.96, -0.09], ["O", -1.44, -2.12, -2.24], ["O", -1.42, -2.1, 2.68], ["N", 1.03, -3.11, -1.75]], "-2, not settled": [["O", -1.27, 1.26, -0.3], ["N", 0.81, -0.59, -1.77], ["N", 1.56, 0.91, 0.96], ["N", 0.84, -1.96, 0.84], ["Si", -2.44, -0.45, 0.17], ["Si", 1.85, 2.35, 0.12], ["N", 1.42, 2.15, -1.56], ["Si", 1.79, 0.64, -2.36], ["Si", 0.5, -2.13, -2.36], ["Si", 1.85, 0.66, 2.57], ["Si", 0.5, -2.06, 2.47], ["N", -3.01, -0.65, -1.55], ["N", 0.91, -0.58, 3.31], ["O", -1.07, -2.55, -2.17], ["Si", 1.77, -3.14, 0.12], ["N", -3.04, -2.0, 0.91]], "-4, not settled": [["O", -0.38, 1.58, 0.99], ["N", 1.97, 0.89, 0.29], ["N", 0.92, -1.94, 0.34], ["N", 0.85, -0.5, -2.1], ["Si", -2.42, -0.24, -0.62], ["Si", -1.8, -1.31, 1.5], ["Si", 2.05, 0.68, 1.96], ["Si", 0.68, -2.09, 1.99], ["N", 1.14, -0.6, 2.76], ["Si", 2.04, 2.39, -0.46], ["N", -2.76, -1.83, 0.13], ["Si", 1.83, 0.64, -2.84], ["N", 1.56, 2.22, -2.14], ["O", -0.9, -2.39, 2.39], ["Si", 0.54, -1.96, -2.85], ["Si", 0.37, 3.0, 1.78]]}}}, "notes": {"on all the methods": ["Charges from +1 to −5 were calculated, in a supercell of 80 atoms whose images lie 10.4 Å apart. There, at one mean-value k-point, away from Γ, VASP relaxed 109 defect structures with PBEsol, and then, with r²SCAN, the best at each charge that the defect held. A relaxation stops, often at its first step in the second functional, once it is predicted to gain under 4 meV more in the first or 8 meV in the second (16 after its first step), and that gain is counted. One that runs out of steps may have up to 50 meV left. The size correction (after Kumagai and Oba) uses a static permittivity of 5.4 to 6.5 by axis. Of the structures in PBEsol, 56 began from random distortions, at charges of +1, 0, −1, −2, −3 and −4. Where PBEsol left other forms near the best there, the lowest few were relaxed in r²SCAN too. Last, four in PBEsol began from the best structure of a nearby charge. That stage, with its finds carried to nearby charges, lowered the first supercell's own state by 0.51 eV at −2.", "Only the nearest neighbours are listed, so longer bonds may be left out.", "Every value leaves out spin–orbit coupling, which in r²SCAN hardly changes the host's gap. It is strong in the 5d shell of Ta, so any level or spin that involves that shell is less sure.", "The host was relaxed with its symmetry kept. On a coarser k-mesh that both codes took, VASP's gap with the supercell's PAW files differs from our DFT code's in HSE06 by +0.005 eV (+0.1%), and in DD-RSH-CAM by +0.015 eV (+0.2%).", "DD-RSH-CAM's share of exact exchange comes from the electronic permittivity in r²SCAN, and wasn't made self-consistent. Fitted to the screening in the random-phase approximation on r²SCAN's bands, its inverse range is 1.41 Å⁻¹.", "The search can still miss a lower structure. In 91 settled defects of a random sample, twelve further random starting structures at each charge that they held lowered the least energy at some Fermi level by over 0.1 eV in 11, in r²SCAN's first supercell. The median of those falls was 0.4 eV (17% of the gap), and the largest 1.9 eV. Counting unstable charges too, 27 of 424 states fell by over 0.1 eV. This record's values include no such further random structures.", "To scale any error here, 0.1 eV is 1.5% of this crystal's gap in HSE06. The tests and other runs of ours that the methods' notes cite mostly used earlier builds of the programs."], "on r²SCAN": ["Aligned by the mean electrostatic potential, HSE06's valence-band top lies 0.72 eV below r²SCAN's, and its conduction-band bottom 0.27 eV above r²SCAN's, whose gap is 5.63 eV with the supercell's settings. Unless it is said below, a deep level stays put while those edges move, so its depth changes by that edge's shift.", "With r²SCAN, VASP also relaxed the states that are stable or nearly so in a larger supercell, of 160 atoms whose images lie 13.2 Å apart, and corrected them likewise. That changed their energies by −0.06 eV at +1, −0.08 eV at 0, −0.08 eV at −1, −0.12 eV at −2, −0.04 eV at −3 and −0.12 eV at −4. The results include those changes, while the structures and the relaxation that follows a capture are the first cell's. Any other charge takes the change of the nearest one that was repeated. Counting from the valence-band top, the first cell alone gave (+1/0) at 3.88 eV; (0/−2) at 5.12 eV; (−2/−4) at 6.40 eV. Not all of that is settled.", "The level (0/−2) takes more than one electron at once (negative U), and there the charge −1 lies 0.26 eV higher.", "At a charge of +1, it has 1 O at 1.86 Å and 3 N at 1.91 Å, where Si had 1 O at 1.62 Å and 3 N at 1.72 Å. At a charge of 0, with one unpaired electron and 89% of the atoms' spin on one Ta, it has 1 O at 1.89 Å and 3 N at 1.98 to 2.00 Å, where Si had 1 O at 1.62 Å and 3 N at 1.72 Å. At a charge of −2, with one unpaired electron and 78% of the atoms' spin on one Ta, it has 1 O at 1.82 Å and 2 N at 2.04 Å, where Si had 1 O at 1.62 Å and 3 N at 1.72 Å (of which 1 N is now 2.29 Å away), and lies 0.7 Å off the site, and one O atom has moved 1.6 Å off its site. At a charge of −4, with one unpaired electron and 80% of the atoms' spin on one Ta, it has 1 O at 1.90 Å and 3 N at 2.18 to 2.32 Å, where Si had 1 O at 1.62 Å and 3 N at 1.72 Å, and lies 0.8 Å off the site, and one O atom has moved 2.1 Å off its site.", "At a charge of −3 it or the atoms near it can rearrange, but the best such structure that was found misses being stable by 0.48 eV where it comes nearest: it has 3 N at 1.94 to 2.19 Å and 1 O at 2.05 Å, where Si had 1 O at 1.62 Å and 3 N at 1.72 Å, and lies 0.7 Å off the site, and one N atom has moved 1.8 Å off its site.", "At a charge of 0 the defect can capture a hole from the valence-band top, which frees 3.86 eV. The atoms then move, by 2.6 amu^½ Å in mass-weighted distance, and give 1.02 eV to phonons, so the emission peaks at 2.83 eV. Of that relaxation, 0.29 eV is the correction for the cell's size, mostly for the ions' polarisation beyond it. The motion and its forces are only those within the cell. By the forces that set off that motion, the phonons' mean energy is 96 meV, and so the Huang–Rhys factor is 11. That makes the band 0.74 eV wide at half its height in the cold, and 0.76 eV at 300 K. The two states' parabolas cross 2.0 eV up, which is the classical barrier to capture without light. Any error in HSE06's gap passes into these energies. Stiff modes rule the phonons' mean energy, so the Huang–Rhys factor is a lower bound. This isn't the light of a transition within Ta's own d or f shells, which wasn't calculated. The hole is taken from its band's edge, though by this method it first traps itself in this crystal, by 0.26 eV, which would lower the zero-phonon line by as much. In our tests of an earlier version of this method in GaN, emission peaks were 0.15 to 0.9 eV too low, or 4 to 26% of its gap.", "Where Ta has a partly filled d or f shell, its levels are less sure, since r²SCAN misplaces such a shell.", "The closed shell at a charge of −3 came out unstable beside a stable open one, from whose structure it may not have been started. So a lower form or spin of it may have been missed, and its energy and levels aren't settled.", "These numbers aren't settled, and are only for information. The charges that came out stable are +1, 0, −2 and −4. With the Fermi level at the valence-band top, the formation energy came out at 20.07 eV at a charge of −3. Counted from the valence-band top, the runs put the level (−2/−4) at 6.40 eV.", "N₂ and O₂ are taken as no richer than at 1000 K and 1 bar, and all else is at 0 K. With the Fermi level less than 0.85 eV above the valence-band top, or less than 0.12 eV below the conduction-band bottom, its energy is below zero, so it would form until it had pushed the Fermi level back.", "The supercell's shape and volume were held, and the strain around this Ta reaches its images, so the formation energies may be too high or too low.", "The size correction reaches 6.5 eV in the first supercell, so the energy at a charge of −3, −4 and −5 is less sure. HSE06 often makes so wide a gap too narrow, by a few tenths of an eV or, in the widest, by over 2 eV, so levels may lie further from one edge or both than is given, and one just inside the true gap may be missed. The edges' error also passes into the formation energies of charged states, and of those with a shallow or localised carrier.", "The chemical potentials rest on energies at 0 K in r²SCAN, by our DFT code, of the elements, the host and any competing phases, each relaxed within its symmetry and searched for lower magnetic states in small cells. Those phases were picked from lists of known and predicted crystals by earlier calculations and learned potentials' estimates, so one may have been missed. Unmeasured cells that seem to be only the host with a little of the guest weren't counted.", "The formation energy depends only on the difference between the two chemical potentials, and other pairs may give the same."], "on HSE06": ["Our DFT code then relaxed the perfect cell and nine of the defect's structures in HSE06, on the same lattice. The perfect cell's atoms hardly moved. The valence-band top and the gap of 6.60 eV are HSE06's by our DFT code for the crystal's own cell, whose atoms were relaxed likewise, but on a k-mesh and with its symmetry kept. That narrowed the gap by 0.02 eV.", "The study in r²SCAN has these doubts. The closed shell at a charge of −3 came out unstable beside a stable open one, from whose structure it may not have been started. So a lower form or spin of it may have been missed, and its energy and levels aren't settled. The hybrid started only from its structures and what those became in the other hybrid, so a level beside a charge of −3 isn't settled here either.", "At each structure's end our DFT code searched for a lower electronic state, with the net spin free. The atoms were held in that search, so it can miss a state that is lower only once they have moved. For the states that count it found none more than 0.03 eV lower.", "At a charge of −4 the defect was also relaxed from the structure and spin that it has in DD-RSH-CAM, which gave the state that counts, whose gain on relaxing is from there.", "With r²SCAN, VASP also relaxed the states that are stable or nearly so in a larger supercell, of 160 atoms whose images lie 13.2 Å apart, and corrected them likewise. That changed their energies by −0.06 eV at +1, −0.08 eV at 0, −0.08 eV at −1, −0.12 eV at −2, −0.04 eV at −3 and −0.12 eV at −4. HSE06 wasn't run in that cell, and its energies at those charges are given the same changes. Any other charge takes the change of the nearest one that was repeated.", "As the Fermi level rises through the gap, the defect's charge seems to go from +1 to 0, then −2, then −4. (+1/0) lies 3.75 eV above the valence-band top and 2.85 eV below the conduction-band bottom. (0/−2) lies 5.11 eV above the valence-band top and 1.49 eV below the conduction-band bottom. It takes more than one electron at once (negative U), and there the charge −1 lies 0.15 eV higher. (−2/−4) isn't settled, and came out 6.24 eV above the valence-band top and 0.35 eV below the conduction-band bottom. It takes more than one electron at once (negative U), and there the charge −3 lies 0.51 eV higher.", "Counting from the valence-band top, the study from r²SCAN's energies, in HSE06's gap of 6.62 eV on r²SCAN's structure, has (+1/0) at 3.86 eV; (0/−2) at 5.09 eV; (−2/−4) at 6.40 eV. Not all of that study's levels are settled.", "At a charge of +1, it has 1 O at 1.84 Å and 3 N at 1.90 Å, where Si had 1 O at 1.62 Å and 3 N at 1.72 Å. At a charge of 0, with one unpaired electron and 72% of the atoms' spin on one Ta, it has 1 O at 1.87 Å and 3 N at 1.96 to 1.98 Å, where Si had 1 O at 1.62 Å and 3 N at 1.72 Å. At a charge of −2, with one unpaired electron and 61% of the atoms' spin on one Ta, it has 1 O at 1.79 Å and 2 N at 2.03 Å, where Si had 1 O at 1.62 Å and 3 N at 1.72 Å (of which 1 N is now 2.28 Å away), and lies 0.7 Å off the site, and one O atom has moved 1.5 Å off its site. At a charge of −4, with one unpaired electron and 67% of the atoms' spin on one Ta, it has 1 O at 1.96 Å and 3 N at 2.13 to 2.27 Å, where Si had 1 O at 1.62 Å and 3 N at 1.72 Å, and lies 0.8 Å off the site, and one O atom has moved 2.0 Å off its site.", "At a charge of −3 it can rearrange, but the best such structure that was found misses being stable by 0.51 eV where it comes nearest: it has 3 N at 1.93 to 2.18 Å and 1 O at 2.03 Å, where Si had 1 O at 1.62 Å and 3 N at 1.72 Å, and lies 0.6 Å off the site, and one N atom has moved 1.8 Å off its site.", "The defect's own relaxation in HSE06 gained 0.02 eV at +1, 0.03 eV at 0, 0.04 eV at −1, 0.02 eV at −2, 0.01 eV at −3, 0.38 eV at −4 and 0.06 eV at −5.", "At a charge of 0 the defect can capture a hole from the valence-band top, which frees 3.75 eV. The atoms then move, by 2.4 amu^½ Å in mass-weighted distance, and give 0.96 eV to phonons, so the emission peaks at 2.78 eV. Of that relaxation, 0.30 eV is the correction for the cell's size, mostly for the ions' polarisation beyond it. The motion and its forces are only those within the cell. By the forces that set off that motion, the phonons' mean energy is 99 meV, and so the Huang–Rhys factor is 9.7. That makes the band 0.73 eV wide at half its height in the cold, and 0.74 eV at 300 K. The two states' parabolas cross 2.0 eV up, which is the classical barrier to capture without light. Any error in HSE06's gap passes into these energies. Stiff modes rule the phonons' mean energy, so the Huang–Rhys factor is a lower bound. This isn't the light of a transition within Ta's own d or f shells, which wasn't calculated. This hybrid's light, as it's calculated here, wasn't checked against measurement.", "Where Ta has a partly filled d or f shell, its levels are less sure, since its starting structures and spins come from semilocal functionals, and a hybrid too can misplace such a shell.", "HSE06 often makes so wide a gap too narrow, by a few tenths of an eV or, in the widest, by over 2 eV, so levels may lie further from one edge or both than is given, and one just inside the true gap may be missed."], "on DD-RSH-CAM": ["Our DFT code then relaxed the perfect cell and ten of the defect's structures in DD-RSH-CAM, on the same lattice. The perfect cell's atoms moved by up to 0.09 Å, which gained 0.27 eV, and the defect's structures were given the same moves beforehand. The valence-band top and the gap of 8.13 eV are DD-RSH-CAM's by our DFT code for the crystal's own cell, whose atoms were relaxed likewise, but on a k-mesh and with its symmetry kept. That narrowed the gap by 0.09 eV. DD-RSH-CAM's share of exact exchange falls from 100% at short range to 31% at long range, which is the inverse of the crystal's electronic permittivity, and is half way between at 0.3 Å.", "The study in r²SCAN has these doubts. The closed shell at a charge of −3 came out unstable beside a stable open one, from whose structure it may not have been started. So a lower form or spin of it may have been missed, and its energy and levels aren't settled. The hybrid started only from its structures and what those became in the other hybrid, so a level beside a charge of −3 isn't settled here either.", "At each structure's end our DFT code searched for a lower electronic state, with the net spin free. The atoms were held in that search, so it can miss a state that is lower only once they have moved. For the states that count it found none more than 0.03 eV lower.", "At a charge of −4 the defect was also relaxed from the structure and spin that it has in HSE06, which gave no clearly lower state that it holds tightly.", "With r²SCAN, VASP also relaxed the states that are stable or nearly so in a larger supercell, of 160 atoms whose images lie 13.2 Å apart, and corrected them likewise. That changed their energies by −0.06 eV at +1, −0.08 eV at 0, −0.08 eV at −1, −0.12 eV at −2, −0.04 eV at −3 and −0.12 eV at −4. DD-RSH-CAM wasn't run in that cell, and its energies at those charges are given the same changes. Any other charge takes the change of the nearest one that was repeated.", "As the Fermi level rises through the gap, the defect's charge seems to go from +1 to 0, then −1, then −2, then −4. (+1/0) lies 4.65 eV above the valence-band top and 3.48 eV below the conduction-band bottom. (0/−1) lies 6.24 eV above the valence-band top and 1.88 eV below the conduction-band bottom. (−1/−2) lies 6.44 eV above the valence-band top and 1.69 eV below the conduction-band bottom. (−2/−4) isn't settled, and came out 7.28 eV above the valence-band top and 0.85 eV below the conduction-band bottom. It takes more than one electron at once (negative U), and there the charge −3 lies 0.71 eV higher.", "Counting from the valence-band top, the study from r²SCAN's energies, in HSE06's gap of 6.6 eV, has (+1/0) at 3.86 eV; (0/−2) at 5.09 eV; (−2/−4) at 6.40 eV. That puts (+1/0) 2.76 eV, (0/−2) 1.52 eV and (−2/−4) 0.22 eV below HSE06's conduction-band bottom. Not all of that study's levels are settled.", "At a charge of +1, it has 1 O at 1.83 Å and 3 N at 1.90 Å, where Si had 1 O at 1.61 Å and 3 N at 1.72 Å. At a charge of 0, with one unpaired electron and 73% of the atoms' spin on one Ta, it has 1 O at 1.86 Å and 3 N at 1.95 to 1.98 Å, where Si had 1 O at 1.61 Å and 3 N at 1.72 Å. At a charge of −1, with two unpaired electrons and 72% of the atoms' spin on one Ta, it has 1 O at 1.90 Å and 3 N at 2.02 to 2.07 Å, where Si had 1 O at 1.61 Å and 3 N at 1.72 Å, and lies 0.3 Å off the site, and one O atom has moved 0.7 Å away from the defect's site. At a charge of −2, with one unpaired electron and 64% of the atoms' spin on one Ta, it has 1 O at 1.79 Å and 2 N at 2.03 Å, where Si had 1 O at 1.61 Å and 3 N at 1.72 Å (of which 1 N is now 2.30 Å away), and lies 0.7 Å off the site, and one O atom has moved 1.6 Å off its site. At a charge of −4, with one unpaired electron and 70% of the atoms' spin on one Ta, it has 1 O at 1.94 Å and 3 N at 2.13 to 2.28 Å, where Si had 1 O at 1.61 Å and 3 N at 1.72 Å, and lies 0.8 Å off the site, and one O atom has moved 2.1 Å off its site.", "At a charge of −3 it can rearrange, but the best such structure that was found misses being stable by 0.71 eV where it comes nearest: it has 3 N at 1.94 to 2.19 Å and 1 O at 2.02 Å, where Si had 1 O at 1.61 Å and 3 N at 1.72 Å, and lies 0.6 Å off the site, and one N atom has moved 1.8 Å off its site.", "The defect's own relaxation in DD-RSH-CAM gained 0.03 eV at +1, 0.04 eV at 0, 0.09 eV at −1, 0.02 eV at −2, 0.10 eV at −3, 0.50 eV at −4 and 0.47 eV at −5.", "At a charge of 0 the defect can capture a hole from the valence-band top, which frees 4.65 eV. The atoms then move, by 2.2 amu^½ Å in mass-weighted distance, and give 1.01 eV to phonons, so the emission peaks at 3.65 eV. Of that relaxation, 0.30 eV is the correction for the cell's size, mostly for the ions' polarisation beyond it. The motion and its forces are only those within the cell. By the forces that set off that motion, the phonons' mean energy is 105 meV, and so the Huang–Rhys factor is 9.6. That makes the band 0.76 eV wide at half its height in the cold, and 0.78 eV at 300 K. The two states' parabolas cross 3.3 eV up, which is the classical barrier to capture without light. Any error in DD-RSH-CAM's gap passes into these energies. Stiff modes rule the phonons' mean energy, so the Huang–Rhys factor is a lower bound. This isn't the light of a transition within Ta's own d or f shells, which wasn't calculated. This hybrid's light, as it's calculated here, wasn't checked against measurement.", "Where Ta has a partly filled d or f shell, its levels are less sure, since its starting structures and spins come from semilocal functionals, and a hybrid too can misplace such a shell.", "The charge −1 is stable by only 0.10 eV, which is within this method's error, so it may not be stable at all. In our tests on oxides of Zn, Cd or main-group metals, DD-RSH-CAM's gap was usually wider than the measured one, in nine of them by 0.7 eV on average. So this gap may be too wide, and levels may lie nearer one edge or both than is given."]}, "run_times": ["HSE06 single point, with a search for lower states, in our DFT code, 2 runs (80 atoms): 86 to 199 s each on 8 vCPUs (AMD EPYC).", "HSE06 relaxation, with a search for lower states, in our DFT code, 10 runs (80 atoms): 94 to 1,028 s each on 8 vCPUs (AMD EPYC, Intel Xeon).", "HSE06 band edges of the host in our DFT code (10 atoms): 11 s on 16 vCPUs (AMD EPYC).", "HSE06 relaxation of the host's own cell in our DFT code (10 atoms): 100 s on 8 vCPUs (Intel Xeon).", "HSE06 band edges of the host in our DFT code (10 atoms): 27 s on 8 vCPUs (Intel Xeon).", "DD-RSH-CAM single point, with a search for lower states, in our DFT code, 2 runs (80 atoms): 254 to 327 s each on 8 vCPUs (AMD EPYC, Intel Xeon).", "DD-RSH-CAM relaxation, with a search for lower states, in our DFT code, 11 runs (80 atoms): 207 to 2,670 s each on 8 vCPUs (AMD EPYC, Intel Xeon).", "DD-RSH-CAM band edges of the host in our DFT code (10 atoms): 16 s on 16 vCPUs (AMD EPYC).", "DD-RSH-CAM relaxation of the host's own cell in our DFT code (10 atoms): 52 s on 8 vCPUs (AMD EPYC).", "DD-RSH-CAM band edges of the host in our DFT code (10 atoms): 79 s on 8 vCPUs (Intel Xeon).", "HSE06 single point of a reference in our DFT code, 2 runs (1 to 2 atoms): 11 to 27 s each on 8 vCPUs (AMD EPYC).", "r²SCAN single point, with a search for lower states, in our DFT code, 5 runs (80 atoms): 36 to 148 s each on 8 vCPUs (AMD EPYC, Intel Xeon).", "r²SCAN single point of a reference in our DFT code, 2 runs (1 to 2 atoms): 3 to 4 s each on 8 vCPUs (AMD EPYC).", "G₀W₀ of the host in our DFT code (10 atoms): 10 s on 16 vCPUs (AMD EPYC).", "G₀W₀ of a doped supercell in our DFT code, 2 runs (80 atoms): 74 to 75 s each on 16 vCPUs (Intel Xeon)."]}